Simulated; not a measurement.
{"formula": "Rb2LaPaS4", "space_group": "P2/m", "property": "magnetic ground state among collinear orders", "method": {"name": "r²SCAN+rVV10", "program": "dft", "known_error": "On compounds of Ce, Yb and the actinides in our tests, it told rightly whether a magnet has a net moment or is an antiferromagnet in 29 of 41, and gave moments to 30 of 43 that have no magnetic order. Its competing phases and elements may have used any of our builds. Put on one zero, their energies agreed within 0.13 meV per atom in nine of ten, but about one magnetic run in fifty ended in another state."}, "notes": ["The moments are spins alone, and a site's is that within a sphere whose radius is about 0.4 of its atom's shortest bond.", "The values with spin–orbit coupling rest on a further run, with no atom moved and the spins started along c. All the others leave it out.", "Few compounds of Pa have been made, so a missing competing phase is likelier than usual.", "A partly filled 5f shell has several states in r²SCAN, and a calculation can end in one that is up to 0.1 eV per atom above the lowest, with another gap and another ranking of the magnetic orders.", "The moments on protactinium are the spins alone, without the orbital moment, which opposes the spin and is usually as large or larger. The real moments on protactinium, and their order, may be quite different, or they may vanish.", "r²SCAN puts the filled 5f levels of protactinium too high and the empty ones too low, which can close a gap.", "r²SCAN+rVV10 can give a metal moments that are too large, or that the real one lacks, and can choose the wrong order."], "caution": "Some of these results are doubtful; see the notes after them.", "values": {"magnetic_order": "antiferromagnetic", "kind_of_order_is_decided_in_this_method": true, "net_moment_μB_per_formula_unit": 0.0, "site_moments_μB": {"La": [0.06, -0.06], "Pa": [1.25, -1.25]}, "with_spin_orbit": {"sizes_of_spin_moments_μB": {"Pa": 1.14}}, "without_it_on_the_same_k_points": {"sizes_of_spin_moments_μB": {"Pa": 1.26}}, "list_of_orders": [{"order": "the ground state's order (spins opposed in none of the Pa–Pa pairs at 4.17 Å, none at 7.28 Å and all at 8.02 Å)", "energy_meV_per_magnetic_atom": -3.9}, {"order": "parallel spins", "energy_meV_per_magnetic_atom": 0}, {"order": "spins opposed in none of the Pa–Pa pairs at 4.17 Å, all at 7.28 Å and all at 8.02 Å", "energy_meV_per_magnetic_atom": 10.6}, {"order": "spins opposed in none of the Pa–Pa pairs at 4.17 Å, all at 7.28 Å and none at 8.02 Å", "energy_meV_per_magnetic_atom": 11.5}, {"order": "spins opposed in all of the Pa–Pa pairs at 4.17 Å, all at 7.28 Å and none at 8.02 Å", "energy_meV_per_magnetic_atom": 82}]}, "structure": {"cell": {"a": 7.276, "b": 4.167, "c": 8.022, "beta": 107.47}, "sites": [["Rb", "1a", 0, 0, 0], ["Rb", "1e", 0.5, 0.5, 0], ["La", "1f", 0, 0.5, 0.5], ["Pa", "1g", 0.5, 0, 0.5], ["S", "2m", 0.2453, 0, 0.7029], ["S", "2n", 0.2766, 0.5, 0.3008]], "relaxed_in": "r²SCAN+rVV10", "starting_structure": "a calculated one from the Alexandria database"}, "ground_state": {"method": "r²SCAN+rVV10", "program": "dft", "energy_above_hull_meV_per_atom": 44}, "notes_on_the_results": {"notes": ["By their coarse meshes of k-points, the list's energies can be several meV off.", "Spins are parallel out to 7.28 Å, and opposed in all of the Pa–Pa pairs at 8.02 Å and in none at 8.33 Å. The spins form alternating (001) layers, 7.7 Å apart.", "This is the lowest state found from ten collinear starts. The list's distances and energies, per Pa, are from rougher runs with fewer k-points, on the structure relaxed from parallel spins. With the full k-points, and relaxed only where that promised a gain, this state lies 4.3 meV per Pa below parallel spins. Relaxing this order promised next to no gain, so its structure is the one to which the parallel start relaxed. The list leaves out further states, from +44 up.", "Spin–orbit coupling takes the ground state's density of states at the Fermi level from 0.41 to 0.50 per eV per atom."]}}